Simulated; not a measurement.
{"formula": "La2IrSn8", "space_group": "P4/mmm", "property": "Mössbauer parameters", "of": {"nucleus": "193Ir"}, "method": {"name": "r²SCAN", "program": "dft", "known_error": "These runs use's own PAW data, which differ from the ground state's."}, "notes": ["Spin–orbit coupling is left out, which can move the gradients at and beside Ir and Sn. In our tests it moved some heavy elements' by next to nothing, and Bi's in Bi₂Se₃ by over half.", "The remaining notes are on the crystal's structure and ground state.", "r²SCAN puts grey tin, the reference for Sn, about 0.1 eV per atom too far below white tin, the metal (against the real difference in Mehl et al., arXiv:2010.07168). So a metal's formation energy can be about 0.1 eV too high for each Sn atom, as our fit to measured intermetallics also finds, with a wide scatter. That changes its energy above the hull only where elemental Sn is a competing phase."], "structure": {"cell": {"a": 4.763, "c": 12.507}, "sites": [["La", "2g", 0, 0, 0.3125], ["Ir", "1a", 0, 0, 0], ["Sn", "2e", 0, 0.5, 0.5], ["Sn", "2h", 0.5, 0.5, 0.3008], ["Sn", "4i", 0, 0.5, 0.1196]], "relaxed_in": "r²SCAN", "starting_structure": "a calculated one from the Alexandria database"}, "values": {"sites": {"Ir": {"isomer_shift_mm_per_s": -0.98, "quadrupole_splitting_mm_per_s": 0.75, "Vzz_1e21_V_per_m2": 4.84, "asymmetry": 0, "Vzz_axis": "along c"}}}, "ground_state": {"method": "r²SCAN", "program": "dft", "energy_above_hull_meV_per_atom": 59, "magnetic_order": "none"}, "notes_on_the_results": {"notes": ["The parameters are for atoms at rest. Velocities are for the γ ray of 73 keV. The splitting has the sign of eQVzz, for the ground level's tabulated quadrupole moment Q of +751 mb (Stone, IAEA, INDC(NDS)-0833, 2021).", "By Löwdin's projections in the DFT code, Ir's d orbitals hold 8.20 electrons, and dxy + dx²−y² − (dxz + dyz)/2 − dz² is −0.04, with z along the axis of Vzz. These counts move charge from anions to cations, so they compare only between sites with like neighbours, and to about 0.03 electron. A positive imbalance makes Vzz more positive, but uneven p orbitals, which aren't counted, often outweigh it.", "The isomer shift is against Ir metal, from the density at the nucleus by a straight line that is fitted to the measured shifts of 7 sites. So few sites make the known error itself unsure, and five of them are complex ions, which we calculated in salts of our own choice."]}, "run_times": {"this_property": ["r²SCAN single point with electric field gradients (11 atoms, 726 k-points): 2.0 min on 4 vCPUs (Intel Xeon).", "r²SCAN single point with electric field gradients on a coarser k-mesh as a check (11 atoms, 324 k-points): 28 s on 4 vCPUs (Intel Xeon).", "r²SCAN single point (11 atoms, 324 k-points): 31 s on 4 vCPUs (AMD EPYC).", "Together these used 12 vCPU-minutes."]}}